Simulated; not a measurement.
{"formula": "Sr2NbO3N", "space_group": "Cmcm", "property": "electronic permittivity and Born charges", "method": {"name": "HSE06 perturbation theory, with the ions held, on the structure from r²SCAN", "program": "dft", "known_error": "In our tests of HSE06 on 19 crystals without moments, the electronic permittivity was typically 2% from the measured one, and at worst 35% too low."}, "notes": ["The indices and the reflectance, at normal incidence, hold well below the gap and above the vibrations, and the polarisability is by Clausius and Mossotti's relation. A single permittivity is a mean over directions, and the single index and the reflectance follow from the mean electronic permittivity. The principal indices are listed lowest first, and the birefringence is their spread.", "Tensors have x along a and y in the plane of a and b, and a Born tensor is that of the atom at its site's listed position, with a row for each direction of the field. An element's sites are numbered in the structure's order."], "caution": "Some of these results are doubtful; see the notes after them.", "structure": {"cell": {"a": 12.493, "b": 5.794, "c": 5.724}, "sites": [["Sr", "8g", 0.144, 0.2265, 0.25], ["Nb", "4c", 0, 0.7305, 0.25], ["O", "4a", 0, 0, 0], ["O", "8g", 0.1609, 0.7747, 0.25], ["N", "4b", 0, 0.5, 0]], "relaxed_in": "r²SCAN", "starting_structure": "a calculated one from the Open Quantum Materials Database"}, "values": {"electronic_permittivity": 5.16, "refractive_index": 2.27, "principal_refractive_indices": [2.029, 2.231, 2.529], "birefringence": 0.5, "reflectance_below_the_gap": 0.151, "electronic_polarisability_Å3_per_formula_unit": 14.4, "electronic_permittivity_tensor": [[4.12, 0, 0], [0, 4.98, 0], [0, 0, 6.4]], "born_charges_e": [{"site": "Sr", "mean": 2.44, "tensor": [[2.72, 0.11, 0], [-0.11, 2.36, 0], [0, 0, 2.24]]}, {"site": "Nb", "mean": 7.93, "tensor": [[5.3, 0, 0], [0, 7.98, 0], [0, 0, 10.51]]}, {"site": "O1", "mean": -3.12, "tensor": [[-1.61, 0, 0], [0, -4.3, 1.81], [0, 0.91, -3.44]]}, {"site": "O2", "mean": -2.64, "tensor": [[-3.85, -0.19, 0], [-0.59, -2.08, 0], [0, 0, -2.0]]}, {"site": "N", "mean": -4.41, "tensor": [[-1.43, 0, 0], [0, -4.23, -2.19], [0, -4.26, -7.56]]}]}, "ground_state": {"method": "r²SCAN", "program": "dft", "energy_above_hull_meV_per_atom": 0, "magnetic_order": "none"}, "notes_on_the_results": {"notes": ["Those differ slightly, which adds to the error of any difference between the runs, and can by itself fail a check.", "The field's first k-mesh was too coarse, so HSE06's response is from a finer one.", "Where the gap without exact exchange is narrow or closed, as it is here, HSE06's electronic permittivity can be far off.", "The structure's stability wasn't tested in HSE06. In r²SCAN a vibration at Γ is imaginary, at 137i cm⁻¹.", "The remaining notes are on the crystal's structure and ground state.", "At its size, the gap in r²SCAN is typically 20 to 40% too narrow, by our tests, and can be under half the real one."]}, "run_times": {"this_property": ["HSE06 single point (14 atoms, 36 k-points): 12 s on 16 vCPUs (AMD EPYC).", "HSE06 DFPT permittivity and Born charges with their ground state (14 atoms, 36 k-points): 11 min on 16 vCPUs (AMD EPYC).", "r²SCAN DFPT permittivity and Born charges with their ground state (14 atoms, 36 k-points): 83 s on 16 vCPUs (AMD EPYC).", "r²SCAN DFPT permittivity and Born charges with their ground state (14 atoms, 120 k-points, 675-point k-mesh for the density and further k-points of its own for the field's response): 1.9 min on 16 vCPUs (AMD EPYC).", "HSE06 DFPT permittivity and Born charges with their ground state (14 atoms, 162 k-points, further k-points of its own for the field's response): 5.9 min on 32 vCPUs (AMD EPYC).", "Together these used 7.0 vCPU-hours."]}}